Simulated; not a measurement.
{"formula": "Cu3Mg(OH)6Cl2", "space_group": "P-3m1", "property": "relaxed structure and ground state", "method": {"name": "PBE", "program": "dft", "in_general": "The crystal is relaxed with density functional theory in a plane-wave PAW code, using PBE, a GGA functional, with spin. DFT starts from a learned potential's guess (PET-MAD or PET-OMat) where that lies near the starting structure, and from the starting structure too where the guess goes far. A few collinear magnetic orders are tried wherever a moment survives, and the relaxation keeps the starting symmetry unless such an order lowers it. All this is at 0 K, for perfectly ordered crystals, without zero-point energy, spin–orbit coupling, a Hubbard U or long-range dispersion forces."}, "caution": "Some of these results are doubtful; see the notes after them.", "structure": {"cell": {"a": 6.325, "c": 5.84}, "sites": [["Cu", "3e", 0.5, 0, 0], ["Mg", "1a", 0, 0, 0], ["O", "6i", 0.1763, 0.8237, 0.1535], ["H", "6i", 0.2023, 0.7977, 0.3152], ["Cl", "2d", "1/3", "2/3", 0.6144]], "relaxed_in": "PBE", "starting_structure": "a measured one from the Crystallography Open Database", "before_relaxation": {"space_group": "P-3m1", "cell": {"a": 6.273, "c": 5.747}, "sites": [["Cu", "3e", 0.5, 0, 0], ["Mg", "1a", 0, 0, 0], ["O", "6i", 0.1759, 0.8241, 0.1558], ["H", "6i", 0.203, 0.797, 0.283], ["Cl", "2d", "1/3", "2/3", 0.6364]]}}, "values": {"volume_Å3_per_atom": 11.24, "density_g_per_cm3": 3.18, "formation_energy_eV_per_atom": -1.041, "band_gap_eV": 0.81, "least_direct_gap_eV": 0.87, "magnetic_order": "antiferromagnetic", "net_spin_moment_μB_per_formula_unit": 0.0, "largest_atomic_spin_moment_μB": 0.61}, "measured": ["Measured at 293 K: a = 6.273 Å and c = 5.747 Å (Malcherek and Schlüter, Acta Crystallographica B, 2007; COD 2102738). The relaxed volume is 3.3% larger. In the measured cell, the relaxed fractional coordinates put every atom but H within 0.13 Å of its measured place, and every H within 0.19 Å. A measured place of H is often rough, above all where it was found with X-rays, which hardly see H and put it too near the atom that it is bonded to."], "notes_on_the_results": {"notes": ["Relaxed Cu₃Mg(OH)₆Cl₂: space group P-3m1, 18 atoms in the primitive cell, 11.24 Å³ per atom, 3.18 g/cm³", "Neighbours: Cu has 4 O at 1.99 Å and 2 Cl at 2.90 Å [CuO₄Cl₂ octahedron, uneven bonds, angles 83 to 97°]. Mg has 6 O at 2.13 Å. O has 1 H at 0.99 Å, 2 Cu at 1.99 Å and 1 Mg at 2.13 Å. H has 1 O at 0.99 Å, and faces 1 Cl at 2.26 Å (O–H···Cl 157°). Cl has 3 H at 2.26 Å on other atoms and 3 Cu at 2.90 Å. The shortest Cu–Cu distance is 3.16 Å and Cu–Mg 3.16 Å.", "The strongest bonds, judged by their lengths, form layers, and the shortest contact between those is H–Cl at 2.26 Å. Between atoms other than H it is O–Cl at 3.19 Å.", "DFT ends in this structure both from the starting structure and from a learned potential's guess.", "Formation energy: −1.041 eV per atom, from fcc Cu (space group Fm-3m), hcp Mg (space group P6_3/mmc), O₂ molecules, H₂ molecules and Cl₂ molecules.", "Magnetism: antiferromagnetic, with no net moment. Spins are opposed in 2/3 of the Cu–Cu pairs at 3.16 Å. The moments within atomic spheres, whose radii are about 0.4 of each atom's shortest bond and so grow with it, are Cu ±0.60; O ±0.07 and 0.00 μB.", "This is the lowest state found from eight collinear starts. On the structure relaxed from parallel spins, rougher runs with fewer k-points give the states these energies in meV per Cu, by the share of Cu–Cu pairs that are opposed: 1/3 at 3.16 Å, 2/3 at 5.47 Å and none at 5.84 Å, −2.2; this order (2/3 at 3.16 Å, 1/3 at 5.47 Å and all at 5.84 Å), −2.2; 2/3 at 3.16 Å, 1/3 at 5.47 Å and none at 5.84 Å, −2.1; 2/3 at 3.16 Å, 2/3 at 5.47 Å and all at 5.84 Å, −0.1; parallel, 0. With each relaxed and with the full k-points, this state lies 3.2 meV per Cu below parallel spins. The list leaves out further states, from 0.0 up.", "This order shifts atoms by up to 0.02 Å, which is averaged out in the structure above.", "Band gap (PBE): 0.81 eV, indirect. The least direct gap is 0.87 eV. That is in the zone of the magnetic cell, which is twice as large as the crystal's primitive cell and folds its bands."]}, "run_times": {"this_calculation": ["PBE single point, 9 runs: from 4 s (18 atoms, 80 k-points, light settings) to 40 s (18 atoms, 288 k-points, spin-polarised) on 4 vCPUs (AMD EPYC), summing to 1.8 min.", "PBE single point, 4 runs (36 atoms, spin-polarised, light settings): from 6 s (36 k-points) to 19 s (40 k-points) on 16 vCPUs, summing to 41 s.", "PBE relaxation, 6 runs (spin-polarised): from 8 s (18 atoms, 5×5×5 k-mesh, 9 steps) to 37 s (36 atoms, 144 k-points, 2 steps) on 16 vCPUs, summing to 1.7 min.", "PBE relaxation (18 atoms, 4×4×4 k-mesh, spin-polarised, 8 steps): 28 s on 4 vCPUs (AMD EPYC).", "PBE single point with band energies, 3 runs (36 atoms, 144 k-points, spin-polarised): from 30 s (bands at 34 k-points) to 81 s (bands at 107 k-points) on 16 vCPUs (AMD EPYC), summing to 2.4 min.", "Together these used 85 vCPU-minutes."]}}